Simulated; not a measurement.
{"step": "Ir(PF3)3* → Ir(PF3)2* + PF3*", "face": "IrSi(011)", "about": "Part of a network of reactions for the thermal atomic layer deposition of IrSi on itself. The slab was cut from the crystal at rev-vdW-DF2's lattice (a = 5.556, b = 3.295, c = 6.265 Å), and is 7.4 Å thick, with its lowest 50% of atoms held and Si outermost. In rev-vdW-DF2 it had the lowest surface energy, by only 1 to 3%, of 38 endings of 9 low-index faces that aren't polar, each in its smallest cell, at chemical potentials midway between those of the film's equilibria with its two neighbouring solids. In rev-vdW-DF2's tests of this slab with Cl, CO and an adatom, a finer k-mesh than the energies' moved an energy of adsorption by up to 0.03 eV (1.6%), and more held layers by 0.07 eV (4.1%), where the percentages are of those energies' mean size.", "method": "Plane-wave PAW DFT in our DFT code. rev-vdW-DF2 made the structures and vibrations, from starts that learned potentials proposed, and r²SCAN+rVV10, optB88-vdW and RPBE are single points on those structures. optB88-vdW is close kin to rev-vdW-DF2, so their agreement shows little, and RPBE has no dispersion, so it binds large fragments too weakly. A star marks what is adsorbed. Each fragment is alone in its cell on a clean face, where a film that grows is crowded and rough. Energies are electronic, with no zero-point energy unless they say so. The slab is Ir48Si48, with its lowest 48 atoms held, in a cell of 1.57 nm² by 25 Å, with a dipole correction. Its k-mesh is 2×2 shifted for structures and 2×2 shifted for energies, which are extrapolated from a Gaussian smearing of 0.2 eV. Each energy had a search for lower electronic states. rev-vdW-DF2's also tested for a magnet, and the other methods have spin only where it found one. Wavenumbers are with the slab held still, so by the reduced mass the stretch of a bond to one of its atoms is too low, by up to about half where that atom is much the lighter. Reactants and products are each at their lowest found, and apart, from runs that aren't among those timed here. Atoms count as bonded within 1.22 times the sum of their covalent radii plus 0.1 Å, and hollows of different stacking aren't told apart.", "search": "The learned potential PET-MAD began 18 scans and 40 guesses with the bonds half made, and refined the lowest, which it also tried at 24 other places. Another learned potential climbed from 32 copies of the lowest tops. DFT tried 3 of the lowest paths, and a lower one may exist. Moves between sites and conformers are taken to be faster than the step. One calculator jumped between all these structures, which is the likely cause of any warning on its trajectory's energy.", "known_errors": ["Against 15 barriers of small molecules on Ru, Rh, Ir and NiAl, derived from measurements (three are those of functionals that match molecular beams, one of them RPBE), the mean absolute error was 0.41 eV (46% of the mean size) in rev-vdW-DF2, 0.50 (55%) in r²SCAN+rVV10, 0.35 (39%) in optB88-vdW and 0.16 (18%) in RPBE. On average rev-vdW-DF2 put the 7 from the gas 0.56 eV (77%) too low, the 5 splittings on the surface 0.29 eV (31%) too low and the 3 recombinations 0.28 eV (22%) too high. In rev-vdW-DF2, 29 differences between them of over 0.2 eV (0.87 on average) were 58% off, and 86% had the right sign. So rev-vdW-DF2 missed our pass mark (0.2 eV and 25%, with differences under 50% off and 85% right in sign). RPBE met it. Trends between faces are barely tested. No measured case had a halogen, a precursor or a large ligand, or was on Mo or a silicide.", "In all 26 whole reactions that were checked against tabulated enthalpies (of metal halides, carbonyls and RuO₄), all four methods put the way from the gaseous precursor to the film too far uphill, by a mean 1.6 to 1.9 eV a molecule (47% to 57% of the mean size). Their spread doesn't show this error, and how it's shared among the steps is unknown.", "A random 162 steps were searched again on PET-MAD alone, about three times as hard and from another seed. In rev-vdW-DF2 its top was over 0.1 eV lower (about 14% of a typical barrier) in 24, and that much higher in 11. Only 10 of the lower ones were converged saddles that lead to the products, and those were at most 0.5 eV lower.", "As a test of the program alone, VASP made r²SCAN+rVV10 single points on the same structures for 1099 steps of smaller fragments without spin. Its barriers differed from our DFT code's by a mean 0.004 eV (0.6% of their mean size), and by at most 0.03."], "outcome": "The top is a saddle that was converged on DFT's forces, with a negative curvature along its mode. DFT relaxations from its two sides gave the structures before and after it. Those could stop at 0.05 eV/Å, so either may be a shelf and no true minimum.", "top_above_the_reactants_eV": {"rev-vdW-DF2": 0.77, "r²SCAN+rVV10": 0.88, "optB88-vdW": 0.74, "RPBE": 0.78, "range": "0.14 eV, 18% of their mean size (0.14 eV without RPBE)"}, "reaction_energy_eV": {"rev-vdW-DF2": -0.59, "r²SCAN+rVV10": -0.56, "optB88-vdW": -0.54, "RPBE": -0.31, "range": "0.28 eV, 56% of their mean size (0.05 eV without RPBE)", "signs": "agree"}, "rates": {"about": "By transition-state theory, at kT/h over the highest in free energy of the top and the two sides, with no tunnelling, diffusion or count of equivalent paths. Where two fragments meet, a constant is per site, and is to be multiplied by both coverages. The adsorbate's atoms vibrate harmonically on a rigid slab, with imaginary modes and those under 50 cm⁻¹ raised to that, which understates the entropy of what is loosely bound.", "°C": [200, 300, 400], "forward": {"rev-vdW-DF2_zero_point_change_to_the_top_eV": -0.02, "rev-vdW-DF2_prefactor_over_the_top_at_300_°C_per_s": "5.0e+12", "log10_rate_constant_per_s": {"rev-vdW-DF2": [4.8, 6.2, 7.2], "r²SCAN+rVV10": [3.6, 5.2, 6.3], "optB88-vdW": [5.1, 6.4, 7.4], "RPBE": [4.6, 6.0, 7.0], "range": [1.5, 1.2, 1.1], "range_without_RPBE": [1.5, 1.2, 1.1]}}, "backward": {"rev-vdW-DF2_zero_point_change_to_the_top_eV": -0.03, "rev-vdW-DF2_prefactor_over_the_top_at_300_°C_per_s": "8.9e+12", "log10_rate_constant_per_s": {"rev-vdW-DF2": [-1.2, 1.3, 3.0], "r²SCAN+rVV10": [-2.1, 0.5, 2.4], "optB88-vdW": [-0.4, 2.0, 3.6], "RPBE": [1.5, 3.5, 5.0], "range": [3.6, 3.0, 2.6], "range_without_RPBE": [1.7, 1.5, 1.2]}}}, "in_rev-vdW-DF2": {"apart": {"Ir(PF3)3*": "Ir to 2 Ir and 2 Si", "Ir(PF3)2*": "Ir to 4 Ir and 2 Si", "PF3*": "P to 1 Ir"}, "along_the_path": {"before": {"eV_against_the_top_on_the_structures_mesh": -0.73, "parting_Ir1–P7_Å": 2.25, "bonded": "Ir to 2 Ir and 2 Si"}, "top": {"eV_against_the_top_on_the_structures_mesh": 0.0, "parting_Ir1–P7_Å": 3.07, "bonded": "Ir to 2 Ir and 2 Si; P to 1 Si"}, "after": {"eV_against_the_top_on_the_structures_mesh": -1.19, "parting_Ir1–P7_Å": 4.55, "bonded": "Ir to 2 Ir and 2 Si; P to 1 Ir"}}, "at_the_top": {"bonds_to_the_slab_Å": {"Ir1–Si(s)": [2.34, 2.51], "Ir1–Ir(s)": [2.74, 2.77], "P7–Si(s)": [2.43]}, "own_bonds_Å": {"Ir1–P3": 2.18, "F2–P3": 1.58, "P3–F4": 1.58, "P3–F5": 1.58, "F6–P7": 1.58, "P7–F8": 1.58, "P7–F9": 1.57, "Ir1–P11": 2.2, "F10–P11": 1.57, "P11–F12": 1.58, "P11–F13": 1.57}, "bader_charge_e": -0.64, "bader_charges_e": {"Ir1": -0.64, "F2": -0.8, "P3": 2.46, "F4": -0.8, "F5": -0.79, "F6": -0.79, "P7": 2.23, "F8": -0.8, "F9": -0.8, "F10": -0.8, "P11": 2.46, "F12": -0.79, "F13": -0.79}, "work_function_eV": {"clean": 4.95, "with_it": 5.09}, "d_band_centre_of_the_bonded_atoms_when_clean_eV": -2.11, "largest_move_of_a_slab_atom_Å": 0.18, "wavenumbers_cm-1": "2 27 31 33 38 40 45 59 62 68 92 105 121 146 150 189 198 209 221 254 264 305 349 350 356 358 364 460 492 506 781 785 802 822 825 832 836 850 860", "structure_Å": "Ir1 0.00 0.00 1.63; F2 -2.92 0.98 2.67; P3 -1.37 1.19 2.85; F4 -1.34 2.77 2.75; F5 -1.32 1.08 4.42; F6 1.88 1.83 3.60; P7 2.60 1.51 2.23; F8 3.72 2.62 2.43; F9 3.45 0.25 2.62; F10 1.88 -2.46 2.74; P11 0.69 -1.49 3.09; F12 1.17 -1.05 4.52; F13 -0.36 -2.59 3.54; Ir(s) -0.83 0.94 -0.84; Ir(s) 1.22 -0.98 -0.62; Si(s) -1.17 -1.32 0.10; Si(s) 1.44 1.36 0.10"}}, "doubts": ["Some of these results are doubtful; see the notes after them."], "notes_on_the_results": {"doubts": ["On a rigid slab the saddle has no imaginary mode, so its lowest one is left out of the rates."]}, "run_times": ["a search for a fragment's poses with the learned potential PET-MAD (109 atoms): 1,043 s on 16 vCPUs (Intel Xeon).", "a search for a step's saddles with the learned potential PET-MAD (109 atoms): 1,824 s on 16 vCPUs (Intel Xeon).", "rev-vdW-DF2 search for a saddle and its ends in our DFT code, with the learned potential PET-MAD choosing the steps, 2 runs (109 atoms): 360 to 1,344 s each on 16 vCPUs (AMD EPYC).", "rev-vdW-DF2 relaxation of a slab in our DFT code (96 atoms): 55 s on 16 vCPUs (AMD EPYC).", "rev-vdW-DF2 single point on a slab in our DFT code, with a search for lower electronic states, 3 runs (96 to 109 atoms): 29 to 1,311 s each on 16 vCPUs (AMD EPYC, Intel Xeon).", "r²SCAN+rVV10 single point on a slab in our DFT code, with a search for lower electronic states, 2 runs (96 to 109 atoms): 116 to 353 s each on 16 vCPUs (AMD EPYC, Intel Xeon).", "optB88-vdW single point on a slab in our DFT code, with a search for lower electronic states, 2 runs (96 to 109 atoms): 31 to 111 s each on 16 vCPUs (AMD EPYC, Intel Xeon).", "RPBE single point on a slab in our DFT code, with a search for lower electronic states, 2 runs (96 to 109 atoms): 21 to 31 s each on 16 vCPUs (AMD EPYC).", "searches for saddles and their ends with a learned potential, and not DFT (109 atoms): 36 s on one shared H100.", "rev-vdW-DF2 force constants of an adsorbate by finite differences in our DFT code, 3 runs (109 atoms): 444 to 2,138 s each on 16 vCPUs (AMD EPYC, Intel Xeon)."]}